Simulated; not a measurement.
{"series": "Guests put into the same voids of amorphous Ti₄₂Si₈N₅₀, in which only the guest changes", "guest": "K", "host": "amorphous Ti₄₂Si₈N₅₀", "what": "One extra K atom, put in turn into each cell's roomiest void and the roomiest that lies 4.5 Å or more from that, and the lowest way that was found out of the place in which it comes to rest. That can be the site of a host atom, which it has pushed away. These are single hops, often uphill or with neighbours moving too, and not a path across the film.", "method": "Plane-wave PAW DFT in our DFT code, in neutral cells at the host's own lattice, with a Gaussian smearing of 0.1 eV and no vibrational terms. r²SCAN relaxed the atoms to about 0.025 eV/Å, and ran climbing-image elastic bands to 0.06, at the one k-point (¼, ¼, ¼) and without the program's default test that a top has only one unstable direction. Its energies are single points with a search for lower electronic states, on a shifted 2×2×2 mesh, with a smooth cutoff centred on 510 eV, and are extrapolated to no smearing. PBEsol and RPBE have the same structures, scaled to the host's volume in that functional, with no relaxation or search of their own, so a very low barrier can come out negative. They start from r²SCAN's state, or for a foreign guest from V to Ni afresh, with a moment on it.", "search": "The learned potential PET-MAD-S 1.6 let the guest fall, up to six times, to any lower state that it found within 2 Å or behind a barrier under 0.3 eV. It then pulled it in up to 16 directions until it rested in a well 2 Å or more away, and relaxed up to six of those paths. r²SCAN ran up to four of the lowest. From r²SCAN's start, another learned potential then made bands to up to 32 points around the guest, and r²SCAN ran up to three of the lowest. Where r²SCAN met a lower start, both searches proposed again from there, for up to six rounds in all. r²SCAN's lowest band from the last start that moves the guest 1.8 Å or more is given, with any that ends in a well preferred.", "definitions": "The solution energy is the cell's with the guest, less the host's and that of an atom of the guest's element. Where the host relaxed to a lower state once the guest was taken out, that state is the reference (host_settled_by_eV). The barrier is the path's top over its start, and the top over the element is the sum of those two. Any settling of the glass along the path counts in its top and end. An element's reference is its crystal, relaxed in each functional: body-centred cubic K. A rate is (kT/h) exp(−barrier/kT), with that prefactor assumed, for a guest that is already at the start. It ignores the hop back, and so is no rate of diffusion. Neighbours lie within 0.45 Å of the sum of the two covalent radii. Charges and volumes are Bader's, and are null where the program warned of unstable basins at or beside the guest, and for Be, whose charges proved erratic. Moments are Hirshfeld's, and in a host that is otherwise no magnet a small one on the cell alone may be an artefact. atoms_near lists those within 3.6 Å of the guest, by their x, y and z from it in Å. band is at the one k-point, and gives each image's distance of the guest from its start in Å, and its energy in eV. Of the other bands, an unfinished one was usually stopped as too high, so its top is no saddle, and one to no well ends under 0.05 eV below its top. band's_warnings are the program's own codes. estimated_change_at_a_relaxed_volume_eV comes from the pressures and the bulk modulus, and isn't included in any value.", "lab_check": "This missed its check. It rests on three loose measurements of Cu's activation energy, with a mark of 25% on average. The last probably includes the energy of solution, and our mean top over the element is 58% under it. We found no value that we could use for amorphous Ta–N, Ta–Si–N, Ti–Si–N, W–N or a carbide. In 32 scored cases in metallic glasses the same barrier was on average 53% off, and too low in all. So these single hops' barriers and rates shouldn't be taken for those of long-range diffusion. No solution energy was checked.", "known_errors": "Sites differ, so in nitrides and carbides a case's mean solution energy has a standard error of about 0.24 eV (34% of its typical size), and its mean barrier one of 0.23 eV (18%). In other hosts those are 0.16 eV (26%) and 0.18 eV (16%). A missed path leaves a barrier too high, and a missed site leaves a solution energy too high and usually its barrier too low. A settling of the glass that no run exposed counts as binding, and leaves a solution energy too low. The later rounds of the search lowered the first round's top by over 0.1 eV in 161 of 791 voids. In 5% of hops the motion across the top is chiefly the host's, so the barrier of the guest's own step may differ. In 15 cases, a search twice as hard from another seed moved 90 solution energies by a mean of 0.24 eV (31% of their mean size): 22 down and 14 up by over 0.1 eV, and at worst by 2.0. It moved 88 barriers by a mean of 0.29 eV (22% of their mean size): 22 down and 24 up by over 0.1 eV, and at worst by 2.5. It moved those 15 cases' mean barriers by a mean of 0.16 eV (12% of their mean size). Going from the one k-point to the mesh moved 1309 barriers of voids and vacancies by a mean of 0.05 eV (5% of their mean size), and a 3×3×3 mesh then moved 16 voids' barriers by a mean of 0.02 eV (1% of their mean size). VASP's r²SCAN, on the same structures, differed from 23 barriers by a mean of 0.005 eV (0.5% of their mean size). The test of a top's order left 13 voids' barriers unchanged, 12 of them in metallic glasses. Three more, in trial cells of nitrides, gave no comparison, as the repeat found a lower start. No larger cell was tried.", "the_host": {"cells": "3 periodic cells with no surface, chosen from four or five for a low energy and no strong Bragg peak, though so small a cell can be partly ordered or demixed. Learned potentials quenched them from the melt (NEP89, under 1 GPa, at about 100 and 400 K/ps; PET-MAD-S 1.6 at about 200 K/ps), with springs to keep hot anions from pairing. The learned PET-MAD-S 1.6 annealed each briefly and kept whichever of 560 or more local disturbances, swaps of unlike atoms among them, lowered it, and r²SCAN relaxed it to about zero stress. Such a glass can still settle further, and a deposited film can be more porous, less pure or crystalline.", "atoms_in_a_cell": {"N": 60, "Si": 10, "Ti": 50}, "in_r²SCAN_without_spin": {"density_g_cm3": 4.37, "one_cell's_rough_bulk_modulus_GPa": 180, "states_at_the_Fermi_level_per_eV_and_atom": 0.34, "mean_Bader_charges_e": {"N": -1.82, "Si": 1.97, "Ti": 1.79}}}, "over_the_voids": {"solution_energy_eV": {"count": 6, "mean": {"r²SCAN": 0.89, "PBEsol": 0.58, "RPBE": 1.33}, "r²SCAN's_range": [-0.57, 2.21], "r²SCAN's_standard_error": 0.4, "methods'_agreement_beyond_0.05_eV": {"on_each_member's_sign": {"agree": 6, "disagree": 0}, "on_each_pair's_order": {"agree": 15, "disagree": 0}}}, "barrier_eV": {"count": 6, "mean": {"r²SCAN": 2.71, "PBEsol": 2.63, "RPBE": 2.48}, "r²SCAN's_range": [0.73, 6.04], "r²SCAN's_standard_error": 0.77, "methods'_agreement_beyond_0.05_eV": {"on_each_member's_sign": {"agree": 6, "disagree": 0}, "on_each_pair's_order": {"agree": 15, "disagree": 0}}}, "top_over_the_element_eV": {"count": 6, "mean": {"r²SCAN": 3.61, "PBEsol": 3.21, "RPBE": 3.81}, "r²SCAN's_range": [2.49, 5.47], "r²SCAN's_standard_error": 0.46, "methods'_agreement_beyond_0.05_eV": {"on_each_member's_sign": {"agree": 6, "disagree": 0}, "on_each_pair's_order": {"agree": 14, "disagree": 1}}}}, "voids": [{"cell": 1, "solution_energy_eV": {"r²SCAN": 0.63, "PBEsol": 0.44, "RPBE": 1.13}, "barrier_eV": {"r²SCAN": 2.78, "PBEsol": 2.69, "RPBE": 2.49}, "top_over_the_element_eV": {"r²SCAN": 3.41, "PBEsol": 3.13, "RPBE": 3.62}, "end_over_start_eV": {"r²SCAN": 1.42, "PBEsol": 1.4, "RPBE": 1.38}, "log10_of_the_hop's_rate_per_s": {"100 °C": {"r²SCAN": -24.7, "PBEsol": -23.5, "RPBE": -20.7, "spread": 4.0}, "400 °C": {"r²SCAN": -7.7, "PBEsol": -7.0, "RPBE": -5.5, "spread": 2.2}}, "in_r²SCAN": {"start's_distance_from_the_void_Å": 0.3, "at_the_start": {"neighbours": {"N": {"count": 8, "shortest_Å": 2.55, "mean_Å": 2.72}, "Si": {"count": 3, "shortest_Å": 2.83, "mean_Å": 2.91}, "Ti": {"count": 9, "shortest_Å": 2.97, "mean_Å": 3.37}}, "charge_e": 0.71, "volume_Å³": 14.1, "moment_μB": 0.0, "atoms_near": "N -2.00 -1.41 0.70; N 1.71 1.14 -1.51; N -1.26 2.09 -0.79; N 0.34 -1.57 -2.07; N 2.09 0.74 1.60; N -0.64 1.55 2.23; N 0.57 -1.12 2.53; Si 0.69 0.61 2.68; Si 1.64 -0.38 -2.41; Si 2.64 1.33 0.01; Ti -1.23 -2.50 -1.02; Ti -2.42 1.13 1.30; N 2.64 -1.67 0.11; Ti 0.48 3.05 -0.83; Ti -0.69 -2.49 1.88; N -2.32 -0.62 -2.29; Ti 1.62 -2.85 -0.98; Ti 2.50 -1.36 1.99; Ti -2.81 1.49 -1.67"}, "host_atoms_displaced_over_1_Å_at_the_start": {}, "rise_in_the_cell's_pressure_on_insertion_GPa": 1.62, "estimated_change_at_a_relaxed_volume_eV": {"solution_energy": -0.06, "barrier": -0.16}, "at_the_top": {"neighbours": {"N": {"count": 6, "shortest_Å": 2.26, "mean_Å": 2.65}, "Si": {"count": 1, "shortest_Å": 2.69, "mean_Å": 2.69}, "Ti": {"count": 8, "shortest_Å": 2.62, "mean_Å": 3.28}}, "charge_e": 0.68, "volume_Å³": 14.9, "moment_μB": 0.0, "cell's_moment_μB": 0.2, "atoms_near": "N -0.80 1.65 1.31; N 2.37 0.38 0.22; N -1.71 -1.59 -0.72; N 1.03 -2.28 -0.51; Ti -0.31 -1.54 -2.10; Si 2.34 -1.12 -0.70; Ti -2.40 1.31 0.23; Ti 0.95 2.58 1.19; N -0.33 0.26 -3.02; N -1.34 -1.71 2.30; Ti -0.63 -3.08 0.57; N 2.21 -0.60 -2.31; Ti -2.90 -1.65 1.04; Ti -1.74 0.55 2.98"}, "moving_most_across_the_top": "the guest", "at_the_end": {"neighbours": {"N": {"count": 8, "shortest_Å": 2.46, "mean_Å": 2.72}, "Si": {"count": 2, "shortest_Å": 2.9, "mean_Å": 3.02}, "Ti": {"count": 9, "shortest_Å": 2.69, "mean_Å": 3.16}}, "charge_e": 0.66, "volume_Å³": 13.7, "moment_μB": 0.0}, "jump_Å": 3.46, "neighbours_left_behind": 14, "other_atoms_that_moved_over_1_Å": [], "band": [[0.0, 0.0], [0.1, 0.09], [0.8, 1.29], [1.9, 2.76], [2.7, 2.37], [3.3, 1.68], [3.5, 1.54], [3.5, 1.48]], "other_bands'_tops_eV": ["2.76", "4.08 (unfinished)", "4.42 (unfinished)"], "moved_with_spin": false, "rise_in_the_cell's_pressure_from_start_to_top_GPa": 1.51}}, {"cell": 1, "solution_energy_eV": {"r²SCAN": 0.45, "PBEsol": 0.22, "RPBE": 1.03}, "barrier_eV": {"r²SCAN": 2.11, "PBEsol": 2.14, "RPBE": 1.92}, "top_over_the_element_eV": {"r²SCAN": 2.56, "PBEsol": 2.36, "RPBE": 2.95}, "end_over_start_eV": {"r²SCAN": 1.71, "PBEsol": 1.72, "RPBE": 1.49}, "log10_of_the_hop's_rate_per_s": {"100 °C": {"r²SCAN": -15.7, "PBEsol": -16.0, "RPBE": -13.1, "spread": 2.9}, "400 °C": {"r²SCAN": -2.7, "PBEsol": -2.9, "RPBE": -1.2, "spread": 1.7}}, "in_r²SCAN": {"start's_distance_from_the_void_Å": 0.1, "at_the_start": {"neighbours": {"N": {"count": 7, "shortest_Å": 2.5, "mean_Å": 2.68}, "Si": {"count": 2, "shortest_Å": 2.87, "mean_Å": 3.04}, "Ti": {"count": 11, "shortest_Å": 2.89, "mean_Å": 3.32}}, "charge_e": 0.71, "volume_Å³": 14.4, "moment_μB": 0.0, "atoms_near": "N 0.79 1.23 2.03; N -0.18 -2.41 -0.75; N 1.00 1.42 -1.99; N -2.13 0.23 -1.57; N -0.72 2.58 0.21; N 0.55 -1.91 2.00; Si 2.36 0.50 -1.56; Ti -1.48 1.59 1.91; N 2.31 -1.25 -1.35; Ti -1.69 -1.62 -1.90; Ti 1.65 -2.70 0.39; Si 2.53 1.14 1.61; N 3.11 0.78 0.03; Ti 0.82 -0.44 3.12; Ti -1.26 -2.90 0.81; Ti -0.66 0.98 -3.06; Ti -2.37 2.19 -0.91; Ti 0.29 3.23 -1.35; N -2.81 -2.10 -0.18; Ti 0.91 3.14 1.34; Ti 1.09 -2.55 -2.20; N -3.16 1.38 0.89"}, "host_atoms_displaced_over_1_Å_at_the_start": {}, "rise_in_the_cell's_pressure_on_insertion_GPa": 0.92, "estimated_change_at_a_relaxed_volume_eV": {"solution_energy": -0.02, "barrier": -0.04}, "at_the_top": {"neighbours": {"N": {"count": 8, "shortest_Å": 2.56, "mean_Å": 2.77}, "Si": {"count": 2, "shortest_Å": 2.79, "mean_Å": 3.04}, "Ti": {"count": 10, "shortest_Å": 2.98, "mean_Å": 3.32}}, "charge_e": 0.72, "volume_Å³": 14.9, "moment_μB": 0.0, "cell's_moment_μB": 0.7, "atoms_near": "N 0.70 1.00 2.25; N -0.76 2.41 0.48; N -0.23 -2.52 -0.52; N -2.36 -0.01 -1.10; N 1.34 1.60 -1.78; N 2.10 -1.26 -1.31; Si 2.45 0.45 -1.26; Ti -1.85 -1.79 -1.49; Ti 1.70 -2.45 0.47; Ti -1.52 1.37 2.25; N 3.08 0.48 0.42; N 0.55 -2.17 2.22; Ti -2.43 2.01 -0.59; Si 2.45 0.97 1.96; Ti 0.24 3.07 -1.15; Ti -1.19 -3.04 1.13; Ti 0.81 2.95 1.64; Ti 0.93 -2.63 -2.06; Ti 0.79 -0.66 3.39"}, "moving_most_across_the_top": "Ti, 4.3 Å from the guest", "at_the_end": {"neighbours": {"N": {"count": 7, "shortest_Å": 2.46, "mean_Å": 2.7}, "Si": {"count": 1, "shortest_Å": 2.93, "mean_Å": 2.93}, "Ti": {"count": 11, "shortest_Å": 2.96, "mean_Å": 3.39}}, "charge_e": 0.72, "volume_Å³": 14.8, "moment_μB": 0.0, "cell's_moment_μB": 0.2}, "jump_Å": 2.65, "neighbours_left_behind": 11, "other_atoms_that_moved_over_1_Å": ["Ti 2.9"], "band": [[0.0, 0.0], [0.1, 1.61], [0.3, 1.76], [0.3, 1.99], [0.4, 2.16], [1.5, 2.15], [2.6, 1.74]], "other_bands'_tops_eV": ["3.27 (unfinished)", "4.31 (unfinished)", "4.31 (unfinished)", "4.63 (unfinished)"], "moved_with_spin": false, "rise_in_the_cell's_pressure_from_start_to_top_GPa": 0.73}}, {"cell": 2, "solution_energy_eV": {"r²SCAN": -0.57, "PBEsol": -1.32, "RPBE": -0.35}, "barrier_eV": {"r²SCAN": 6.04, "PBEsol": 5.74, "RPBE": 5.62}, "top_over_the_element_eV": {"r²SCAN": 5.47, "PBEsol": 4.42, "RPBE": 5.28}, "end_over_start_eV": {"r²SCAN": 2.95, "PBEsol": 2.73, "RPBE": 2.81}, "log10_of_the_hop's_rate_per_s": {"100 °C": {"r²SCAN": -68.7, "PBEsol": -64.6, "RPBE": -63.0, "spread": 5.7}, "400 °C": {"r²SCAN": -32.1, "PBEsol": -29.8, "RPBE": -28.9, "spread": 3.2}}, "in_r²SCAN": {"start's_distance_from_the_void_Å": 1.0, "at_the_start": {"neighbours": {"N": {"count": 4, "shortest_Å": 2.65, "mean_Å": 2.8}, "Si": {"count": 2, "shortest_Å": 3.06, "mean_Å": 3.19}, "Ti": {"count": 8, "shortest_Å": 2.77, "mean_Å": 3.55}}, "charge_e": null, "moment_μB": 0.0, "atoms_near": "N 1.91 1.56 -0.96; N 1.64 -2.10 -0.35; N -0.68 -1.12 -2.36; Ti -0.43 -2.65 -0.70; Si -1.06 1.80 2.24; Ti 0.75 2.98 0.18; N -1.58 2.66 -0.60; N 0.83 -0.64 3.05; Si -2.97 0.47 1.40; N 3.12 -0.05 1.46; Ti 1.91 1.01 2.69"}, "host_atoms_displaced_over_1_Å_at_the_start": {"N": 1, "Si": 3, "Ti": 1}, "rise_in_the_cell's_pressure_on_insertion_GPa": 1.82, "estimated_change_at_a_relaxed_volume_eV": {"solution_energy": -0.07, "barrier": -0.1}, "at_the_top": {"neighbours": {"N": {"count": 6, "shortest_Å": 2.43, "mean_Å": 2.81}, "Si": {"count": 2, "shortest_Å": 2.52, "mean_Å": 2.72}, "Ti": {"count": 10, "shortest_Å": 2.4, "mean_Å": 3.37}}, "charge_e": 0.64, "volume_Å³": 14.3, "moment_μB": 0.0, "cell's_moment_μB": 0.9, "atoms_near": "Ti 2.40 -0.14 0.00; N 1.44 -0.23 1.94; Si -2.38 -0.02 -0.84; N 1.73 0.95 -1.69; N -0.04 -2.60 0.44; Ti -0.21 1.07 -2.67; Si -2.32 0.07 1.76; N -0.46 2.60 -1.36; Ti 0.22 -2.09 2.20; N -1.42 1.58 2.19; N 2.33 -1.78 -1.23; Ti 0.00 0.51 3.19; N -1.36 -1.00 2.78; Ti 1.62 2.74 -0.99; Ti 2.20 1.65 1.92; N 1.10 3.13 0.90; N -3.05 1.63 -0.63"}, "moving_most_across_the_top": "the guest", "at_the_end": {"neighbours": {"N": {"count": 8, "shortest_Å": 2.41, "mean_Å": 2.68}, "Si": {"count": 2, "shortest_Å": 2.68, "mean_Å": 2.78}, "Ti": {"count": 9, "shortest_Å": 2.75, "mean_Å": 3.11}}, "charge_e": 0.63, "volume_Å³": 12.7, "moment_μB": 0.0}, "jump_Å": 4.65, "neighbours_left_behind": 11, "other_atoms_that_moved_over_1_Å": ["N 1.3"], "band": [[0.0, 0.0], [0.5, 0.33], [0.9, 1.61], [1.7, 3.88], [2.6, 5.64], [3.3, 6.15], [4.0, 5.31], [4.2, 4.22], [4.5, 3.87], [4.6, 3.3], [4.7, 2.82]], "moved_with_spin": false, "rise_in_the_cell's_pressure_from_start_to_top_GPa": 0.92}}, {"cell": 2, "solution_energy_eV": {"r²SCAN": 2.21, "PBEsol": 1.99, "RPBE": 2.6}, "barrier_eV": {"r²SCAN": 1.3, "PBEsol": 1.11, "RPBE": 0.95}, "top_over_the_element_eV": {"r²SCAN": 3.51, "PBEsol": 3.1, "RPBE": 3.55}, "end_over_start_eV": {"r²SCAN": -0.46, "PBEsol": -0.31, "RPBE": -0.51}, "log10_of_the_hop's_rate_per_s": {"100 °C": {"r²SCAN": -4.7, "PBEsol": -2.1, "RPBE": 0.1, "spread": 4.8}, "400 °C": {"r²SCAN": 3.4, "PBEsol": 4.9, "RPBE": 6.0, "spread": 2.6}}, "in_r²SCAN": {"start's_distance_from_the_void_Å": 0.4, "at_the_start": {"neighbours": {"N": {"count": 8, "shortest_Å": 2.46, "mean_Å": 2.72}, "Si": {"count": 2, "shortest_Å": 2.73, "mean_Å": 2.97}, "Ti": {"count": 10, "shortest_Å": 2.69, "mean_Å": 3.22}}, "charge_e": 0.66, "volume_Å³": 13.7, "moment_μB": 0.0, "cell's_moment_μB": 0.6, "atoms_near": "N -0.37 2.36 -0.59; N 1.96 -1.62 0.29; N -2.40 -0.37 -0.95; N 2.20 0.98 1.00; Ti -1.88 0.31 1.90; N -0.10 0.44 2.68; Si 2.72 -0.18 -0.21; Ti -1.23 -1.03 -2.29; N -0.54 0.81 -2.69; Ti -2.06 1.58 -1.24; N 0.75 -1.46 -2.46; N 2.31 0.66 -1.72; Ti 0.63 -2.79 -0.82; Ti 1.85 -0.70 2.23; Ti 1.60 2.73 -0.28; Si 1.14 0.24 -3.00; N -1.38 -2.88 -1.13; N -2.69 1.84 0.97; N -2.38 -1.62 1.84; Ti -2.81 -2.03 -0.03"}, "host_atoms_displaced_over_1_Å_at_the_start": {}, "rise_in_the_cell's_pressure_on_insertion_GPa": 1.88, "estimated_change_at_a_relaxed_volume_eV": {"solution_energy": -0.08, "barrier": -0.1}, "at_the_top": {"neighbours": {"N": {"count": 5, "shortest_Å": 2.38, "mean_Å": 2.66}, "Ti": {"count": 8, "shortest_Å": 2.63, "mean_Å": 3.17}}, "charge_e": 0.7, "volume_Å³": 15.8, "moment_μB": 0.0, "cell's_moment_μB": 0.1, "atoms_near": "N -0.64 -0.67 2.19; N 0.32 -2.33 -1.03; Ti -0.13 1.18 2.35; N -1.57 -0.77 -1.97; Ti 0.29 -0.92 -2.49; Ti -0.35 2.44 -1.08; N 0.66 1.22 -2.34; N -0.97 2.53 1.22; Ti 2.29 -2.06 -0.64; N 1.29 3.06 -0.38; Ti 0.81 -1.85 2.69; N 3.26 -0.70 0.52; N -2.42 2.09 -1.08; N 2.37 -0.71 -2.33; Ti -1.83 -2.64 -1.43; Ti -2.74 0.58 -2.17"}, "moving_most_across_the_top": "the guest", "at_the_end": {"neighbours": {"N": {"count": 6, "shortest_Å": 2.34, "mean_Å": 2.83}, "Si": {"count": 2, "shortest_Å": 2.72, "mean_Å": 2.96}, "Ti": {"count": 11, "shortest_Å": 2.89, "mean_Å": 3.41}}, "charge_e": 0.66, "volume_Å³": 15.1, "moment_μB": 0.0, "cell's_moment_μB": 0.5}, "jump_Å": 3.43, "neighbours_left_behind": 14, "other_atoms_that_moved_over_1_Å": ["N 2.7", "Ti 2.3", "N 1.4", "Ti 1.3"], "band": [[0.0, 0.0], [0.2, 0.09], [0.3, 1.0], [0.4, 0.67], [0.6, 0.82], [1.8, 1.24], [2.9, 0.68], [3.5, 0.3], [3.4, 0.21], [3.4, -0.18], [3.4, -0.37]], "other_bands'_tops_eV": ["1.65 (unfinished)", "1.66 (unfinished)", "2.70 (unfinished)"], "moved_with_spin": false, "rise_in_the_cell's_pressure_from_start_to_top_GPa": 0.95}}, {"cell": 3, "solution_energy_eV": {"r²SCAN": 0.89, "PBEsol": 0.69, "RPBE": 1.38}, "barrier_eV": {"r²SCAN": 3.32, "PBEsol": 3.41, "RPBE": 3.21}, "top_over_the_element_eV": {"r²SCAN": 4.2, "PBEsol": 4.1, "RPBE": 4.59}, "end_over_start_eV": {"r²SCAN": 2.21, "PBEsol": 2.31, "RPBE": 2.21}, "log10_of_the_hop's_rate_per_s": {"100 °C": {"r²SCAN": -31.9, "PBEsol": -33.1, "RPBE": -30.4, "spread": 2.7}, "400 °C": {"r²SCAN": -11.7, "PBEsol": -12.4, "RPBE": -10.9, "spread": 1.5}}, "host_settled_by_eV": {"r²SCAN": 0.03}, "in_r²SCAN": {"start's_distance_from_the_void_Å": 0.4, "at_the_start": {"neighbours": {"N": {"count": 7, "shortest_Å": 2.52, "mean_Å": 2.71}, "Si": {"count": 1, "shortest_Å": 2.95, "mean_Å": 2.95}, "Ti": {"count": 10, "shortest_Å": 2.74, "mean_Å": 3.32}}, "charge_e": 0.69, "volume_Å³": 14.6, "moment_μB": 0.0, "atoms_near": "N 0.30 -1.15 2.22; N 2.33 0.34 -1.07; N 0.53 1.75 1.91; N -2.39 1.17 -0.02; Ti -2.62 -0.67 -0.46; Ti 0.61 -1.54 -2.26; N 0.39 -2.74 -0.54; N -1.52 -1.13 -2.14; N -0.58 2.25 -1.71; Si 0.17 0.42 2.92; Ti 1.34 1.78 -2.12; Ti 2.49 1.71 0.70; Ti -1.80 1.93 1.82; Ti 0.24 -2.89 1.41; N -2.68 -1.49 1.25; Ti -1.29 0.64 -3.20; N 0.75 0.24 -3.49"}, "host_atoms_displaced_over_1_Å_at_the_start": {}, "rise_in_the_cell's_pressure_on_insertion_GPa": 1.68, "estimated_change_at_a_relaxed_volume_eV": {"solution_energy": -0.1, "barrier": -0.06}, "at_the_top": {"neighbours": {"N": {"count": 6, "shortest_Å": 2.36, "mean_Å": 2.7}, "Si": {"count": 1, "shortest_Å": 2.95, "mean_Å": 2.95}, "Ti": {"count": 10, "shortest_Å": 2.57, "mean_Å": 3.33}}, "charge_e": 0.68, "volume_Å³": 15.0, "moment_μB": 0.0, "cell's_moment_μB": 0.2, "atoms_near": "N -0.61 0.76 2.15; N 1.37 -1.35 -1.56; Ti 0.94 -2.36 0.38; N 1.35 1.96 -1.21; N -1.33 1.14 -2.09; Ti 0.53 0.62 -2.63; Ti -0.56 2.61 -0.70; N -0.49 -2.24 1.82; Si -0.73 -0.80 2.75; N -3.01 -0.04 -0.32; Ti -2.63 0.72 1.57; Ti 0.53 2.18 2.61; N -2.35 2.54 0.39; Ti -0.08 -2.60 -2.38; N 2.33 1.94 1.81; N 2.17 -1.61 2.31"}, "moving_most_across_the_top": "the guest", "at_the_end": {"neighbours": {"N": {"count": 7, "shortest_Å": 2.43, "mean_Å": 2.63}, "Si": {"count": 1, "shortest_Å": 3.02, "mean_Å": 3.02}, "Ti": {"count": 14, "shortest_Å": 2.6, "mean_Å": 3.42}}, "charge_e": 0.68, "volume_Å³": 13.8, "moment_μB": 0.0, "cell's_moment_μB": 0.3}, "jump_Å": 2.71, "neighbours_left_behind": 10, "other_atoms_that_moved_over_1_Å": ["Ti 3.0"], "band": [[0.0, 0.0], [0.1, 0.25], [0.2, 1.36], [0.3, 2.38], [0.3, 2.95], [0.4, 3.06], [0.9, 3.12], [1.5, 3.23], [2.0, 2.93], [2.5, 2.31], [2.7, 2.13]], "other_bands'_tops_eV": ["4.13 (unfinished)"], "moved_with_spin": false, "rise_in_the_cell's_pressure_from_start_to_top_GPa": 0.58}}, {"cell": 3, "doubts": ["Some of these results are doubtful; see the notes after them."], "solution_energy_eV": {"r²SCAN": 1.77, "PBEsol": 1.43, "RPBE": 2.2}, "barrier_eV": {"r²SCAN": 0.73, "PBEsol": 0.69, "RPBE": 0.66}, "top_over_the_element_eV": {"r²SCAN": 2.49, "PBEsol": 2.13, "RPBE": 2.86}, "end_over_start_eV": {"r²SCAN": 0.09, "PBEsol": 0.14, "RPBE": 0.16}, "log10_of_the_hop's_rate_per_s": {"100 °C": {"r²SCAN": 3.1, "PBEsol": 3.5, "RPBE": 3.9, "spread": 0.8}, "400 °C": {"r²SCAN": 7.7, "PBEsol": 7.9, "RPBE": 8.2, "spread": 0.5}}, "in_r²SCAN": {"start's_distance_from_the_void_Å": 0.7, "at_the_start": {"neighbours": {"N": {"count": 7, "shortest_Å": 2.49, "mean_Å": 2.79}, "Si": {"count": 2, "shortest_Å": 2.94, "mean_Å": 2.96}, "Ti": {"count": 8, "shortest_Å": 2.61, "mean_Å": 3.1}}, "charge_e": 0.65, "volume_Å³": 14.4, "moment_μB": 0.0, "atoms_near": "N 0.44 2.40 0.50; N 2.50 -0.21 0.59; Ti -2.54 -0.21 0.57; N -2.23 -0.89 -1.22; Ti 2.20 -1.54 -1.07; Ti -0.19 -2.58 1.30; N 0.68 -1.03 -2.65; N 0.50 -1.18 2.63; Si -1.24 2.47 1.01; Ti 2.41 1.66 0.24; N -1.76 1.06 2.12; Si 1.51 0.57 -2.50; N -2.30 1.90 -0.31; Ti -0.95 -2.17 -2.05; N -2.19 -2.07 1.40; Ti -0.32 0.46 3.31; Ti -2.40 0.89 -2.22; N 0.56 2.04 -2.67; N 1.77 -2.92 0.65; Ti 2.47 -1.54 2.12"}, "host_atoms_displaced_over_1_Å_at_the_start": {}, "rise_in_the_cell's_pressure_on_insertion_GPa": 0.8, "estimated_change_at_a_relaxed_volume_eV": {"solution_energy": -0.02, "barrier": 0.0}, "at_the_top": {"neighbours": {"N": {"count": 7, "shortest_Å": 2.49, "mean_Å": 2.81}, "Si": {"count": 2, "shortest_Å": 2.95, "mean_Å": 2.98}, "Ti": {"count": 8, "shortest_Å": 2.63, "mean_Å": 3.1}}, "charge_e": 0.66, "volume_Å³": 14.5, "moment_μB": 0.0, "atoms_near": "N 0.37 2.43 0.40; N 2.49 -0.24 0.52; Ti -2.55 -0.19 0.58; N -2.23 -0.83 -1.24; Ti -0.29 -2.58 1.24; Ti 2.39 1.63 0.13; Ti 2.16 -1.55 -1.15; N 0.57 -1.18 2.61; Si -1.30 2.47 0.96; N -1.84 1.13 2.05; N 0.68 -1.02 -2.73; Si 1.47 0.59 -2.57; N -2.35 1.94 -0.38; Ti -1.04 -2.04 -2.19; N -2.08 -1.67 1.79; Ti -0.78 -0.04 3.25; N 1.70 -2.92 0.55; N 0.49 2.04 -2.71; Ti -2.44 0.92 -2.27; Ti 2.45 -1.60 2.04"}, "moving_most_across_the_top": "Ti, 3.3 Å from the guest", "at_the_end": {"neighbours": {"N": {"count": 8, "shortest_Å": 2.29, "mean_Å": 2.65}, "Si": {"count": 1, "shortest_Å": 2.87, "mean_Å": 2.87}, "Ti": {"count": 10, "shortest_Å": 2.72, "mean_Å": 3.3}}, "charge_e": 0.68, "volume_Å³": 13.5, "moment_μB": 0.0}, "jump_Å": 2.48, "neighbours_left_behind": 6, "other_atoms_that_moved_over_1_Å": ["Ti 1.6"], "band": [[0.0, 0.0], [0.0, -0.03], [0.1, 0.66], [0.2, -0.01], [0.2, -0.08], [0.5, 0.04], [1.2, 0.59], [1.9, 0.35], [2.5, 0.06]], "band's_warnings": ["neb_end_point"], "other_bands'_tops_eV": ["0.66", "1.23 (unfinished)", "1.68 (unfinished)", "2.69 (unfinished)", "2.79 (unfinished)"], "moved_with_spin": false, "rise_in_the_cell's_pressure_from_start_to_top_GPa": -0.13}, "notes_on_the_results": {"doubts": ["The motion across the top is chiefly that of other atoms, so the barrier of the hopping atom's own step may differ."]}}], "run_times": ["a search for paths on the learned potential PET-MAD-S 1.6 (121 atoms): 3,708 s on 16 vCPUs (Intel Xeon).", "r²SCAN relaxations and elastic bands in our DFT code, for a guest in a void, 11 runs (121 atoms): 26 to 115 s each on one H100.", "searches for saddles and their ends with a learned potential, and not DFT, 6 runs (121 atoms): 30 to 62 s each on one shared H100.", "searches for lower electronic states, and single points in r²SCAN, PBEsol and RPBE, in our DFT code, 8 runs (120 to 121 atoms): 38 to 133 s each on one H100.", "r²SCAN relaxation of an element's crystal in our DFT code (1 atoms): 8 s on 8 vCPUs (AMD EPYC).", "PBEsol relaxation of an element's crystal in our DFT code (1 atoms): 7 s on 8 vCPUs (AMD EPYC).", "RPBE relaxation of an element's crystal in our DFT code (1 atoms): 8 s on 8 vCPUs (AMD EPYC).", "searches for lower electronic states, and single points in r²SCAN, PBEsol and RPBE, in our DFT code, 2 runs (120 atoms): 40 to 43 s each on one H200."]}